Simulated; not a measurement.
{"material": "amorphous SiO₂/largely crystalline HfO₂ with an oxide layer of Tm, at 3.6×10¹⁴ cations/cm²", "family": "thinner and thicker dipole layers between amorphous silica and largely crystalline hafnia", "design": {"dopant": "Tm", "codopant": null, "share": 50, "cations": 4}, "added_cations_1e14_per_cm2": {"Tm": 3.63}, "method": "Learned potentials made this structure. NEP89 quenched the two films, and PET-MAD relaxed them, and then, with every mass set to 25 u, melted the middle of the stack at 5000 K, held it at 3200 K for 4.5 ps, cooled it to 1400 K in 9 ps and then to 100 K, and relaxed it. r²SCAN in our DFT code at 500 eV (PAW, Γ point, dipole correction) then relaxed it for up to 12 steps, towards 0.12 eV/Å. Atoms tagged 0 stayed where the potentials put them, and those tagged 2 moved as one body. The undoped stacks' and crystalline oxides' values were calculated beforehand in our DFT code, with the same PAW files. A threshold shift is the vacuum step of a blank, which is the same stack with a layer of HfO₂, less this stack's. The learned potential is poor for open 4f shells, so it melted Lu in place of Tm, and only the DFT relaxation tells the two apart. There Tm is trivalent, with its 4f electrons held in the core, so their levels are left out of the gap. The blank's layer has as many cations as this one. What HSE06 adds to the blank is taken from a blank with eight. No cell was tested for whether bonds still join the silica to the hafnia.", "check_against_measurements": "At this dose the method failed its check. With La, Al and Y, mean shifts from the blank were 0.165 V off, where predicting no shift gives 0.166, though the three came out in the measured order. From the stack with no layer, which wasn't the check's zero, they were 0.05 V off. The measured values were interpolated or scaled from other doses, and the other elements and quantities are unchecked at this one. No measured shift was compared for Tm.", "limits": "There is no silicon channel, gate metal or fixed charge, and the layer was put at the interface by hand. The potentials have no explicit long-range electrostatics. PET-MAD's energies favour large dipoles more than r²SCAN's do, so it probably exaggerates differences between layers. The slab's free faces can set its gap. The melt's height is fixed by an assumed volume for each oxide, which the added thickness mostly repeats.", "note": "This is one small glass. Its step scatters from glass to glass by 0.6 to 1.2 V, depending on the layer, so only the mean of many is a prediction. A state's shares are as our DFT code divides it among the atoms, and another division would give other shares.", "caution": "Some of these results are doubtful; see the notes after them.", "zero_of_the_shifts": "The blank only adds HfO₂ to HfO₂, which should shift nothing, yet its vacuum step lies 0.21 ± 0.05 V from that of the stack with no layer, for an unknown cause. So the zero of these shifts is unsure by about that much, and those from the blank were mostly more negative than the measured ones. This layer's mean shift is negative from the blank and positive from the stack with no layer, so the calculation doesn't show which way it moves a threshold.", "threshold_shift_of_all_cells_V": {"mean": -0.012, "standard_error": 0.068, "cells": 128, "mean_from_the_stack_with_no_layer": 0.201}, "r2SCAN": {"vacuum_step_hafnia_less_silica_eV": -0.84, "slab_gap_eV": 4.082, "highest_filled_state_shares": {"O": 0.95, "Si": 0.01, "Hf": 0.02, "Tm": 0.02}, "lowest_empty_state_shares": {"O": 0.39, "Si": 0.0, "Hf": 0.6, "Tm": 0.0}, "threshold_shift_V": -0.531, "largest_force_left_eV_per_angstrom": 0.508, "dopants": {"Tm": {"effective_coordination_number": 4.48, "oxygen_bond_angstrom": 2.166, "share_of_its_oxygens_on_Si": 0.6, "share_of_its_oxygens_on_Hf": 0.4}}, "Si_O_Si_bridges": 43, "oxygens_on_one_Si": 9, "O_O_bonds": 0}, "structure_from_the_learned_potentials": {"cell_angstrom": [10.5, 10.5, 28.0], "elements": "O O O O O O O O O Si O O Si Si O Si Si Si O O O O O O O Si O O O O O Si O O O O O O O O O O Si Si Si O Si O O O Si O O O Si Si O O Si Si Si O Si O Si Si O O Si O Si Si O Hf O O O O O O O Hf Hf O O O Hf Hf O Hf O O O Hf Hf O Hf O O O Hf O O O O O O Hf O O O O Hf O O Hf O Hf Hf O O O O Hf O Hf O O O O O Hf O Hf Hf O Hf Hf O Hf O Hf O O Tm Tm Tm O O O O O O Tm", "tags": "1001000100101011101011011101100011011110001100100000001011101111101100002221211212211121211222111111121212112122211111221221121112222212212221221111111111", "positions_angstrom": [[2.345, 2.006, 10.5], [7.977, 2.748, 7.022], [0.426, 9.484, 7.605], [0.344, 9.475, 12.183], [2.584, 2.646, 5.895], [4.185, 0.449, 6.356], [9.515, 9.741, 5.418], [1.641, 5.606, 10.081], [2.039, 4.202, 7.921], [7.746, 1.691, 8.218], [9.028, 0.794, 11.421], [6.371, 1.012, 7.761], [2.493, 0.682, 9.56], [0.568, 9.525, 5.978], [8.76, 4.164, 12.128], [5.235, 4.831, 9.767], [1.573, 4.403, 14.28], [9.56, 9.828, 8.392], [6.69, 0.097, 10.344], [1.297, 8.131, 5.481], [8.436, 6.127, 10.29], [4.216, 0.711, 9.849], [8.597, 4.931, 5.781], [8.308, 9.132, 12.708], [7.658, 2.34, 9.682], [3.928, 2.142, 10.898], [0.085, 3.268, 6.393], [7.706, 6.405, 12.711], [5.526, 5.636, 11.153], [8.351, 9.051, 7.637], [9.152, 0.88, 8.222], [5.559, 10.349, 7.014], [4.267, 1.846, 12.39], [10.282, 6.438, 11.955], [2.138, 6.81, 7.656], [2.011, 9.803, 10.207], [9.498, 9.302, 9.949], [5.884, 1.938, 15.228], [3.145, 4.197, 14.485], [9.245, 4.48, 8.365], [2.243, 1.184, 8.047], [7.773, 6.522, 7.732], [8.872, 5.745, 11.782], [1.336, 6.052, 11.629], [9.147, 3.828, 6.856], [1.614, 5.299, 5.598], [7.734, 3.291, 13.054], [8.038, 7.598, 5.395], [1.598, 0.23, 5.645], [6.657, 4.666, 8.992], [1.607, 3.85, 6.403], [4.051, 5.562, 8.915], [10.165, 6.702, 6.761], [6.602, 9.758, 5.874], [7.598, 1.321, 10.932], [1.216, 6.734, 6.321], [2.896, 9.688, 12.817], [5.4, 7.087, 13.36], [5.332, 9.861, 9.815], [2.69, 1.112, 6.478], [6.132, 5.871, 12.631], [1.578, 4.804, 12.628], [9.353, 9.681, 11.598], [2.093, 7.487, 11.744], [1.854, 9.115, 11.767], [8.066, 5.465, 8.912], [4.684, 3.349, 10.172], [4.95, 8.826, 10.92], [8.619, 6.443, 6.359], [5.19, 9.317, 8.246], [2.451, 5.576, 8.669], [8.099, 9.102, 6.025], [5.602, 4.04, 20.788], [4.132, 7.54, 22.175], [2.836, 2.293, 22.55], [4.344, 5.763, 18.735], [5.278, 9.29, 22.6], [7.32, 5.848, 18.711], [8.359, 2.555, 14.286], [8.131, 4.041, 20.598], [0.795, 3.085, 14.924], [6.718, 5.79, 21.078], [1.468, 2.293, 21.075], [4.382, 0.505, 16.917], [1.954, 4.123, 17.003], [4.214, 9.299, 18.72], [1.469, 9.292, 21.073], [0.807, 5.934, 16.972], [0.03, 2.29, 22.602], [3.006, 0.572, 18.443], [9.942, 4.486, 17.442], [2.837, 9.295, 22.547], [2.835, 5.796, 22.549], [4.132, 0.54, 22.178], [8.366, 3.844, 18.469], [9.383, 10.409, 16.446], [3.23, 4.054, 18.519], [4.247, 2.271, 18.743], [1.712, 2.354, 18.879], [4.746, 7.496, 16.958], [5.599, 9.336, 17.182], [2.882, 7.542, 20.59], [9.547, 9.35, 18.834], [5.277, 5.789, 22.6], [7.332, 8.149, 16.747], [8.086, 5.793, 22.554], [7.046, 2.192, 18.981], [5.666, 2.23, 17.241], [0.352, 4.042, 20.788], [6.915, 9.288, 18.934], [0.353, 7.542, 20.787], [0.03, 9.292, 22.6], [9.383, 7.541, 22.18], [0.924, 5.707, 15.016], [1.484, 0.619, 16.978], [5.84, 5.619, 17.08], [1.88, 7.768, 16.94], [0.433, 9.296, 17.324], [4.131, 4.039, 22.178], [8.132, 0.542, 20.596], [9.505, 2.117, 18.112], [8.088, 2.293, 22.555], [8.133, 7.54, 20.596], [0.671, 2.578, 16.909], [1.751, 5.876, 18.897], [6.719, 2.292, 21.08], [1.691, 9.371, 18.953], [7.07, 3.822, 17.049], [6.65, 5.977, 15.39], [2.882, 0.542, 20.592], [5.604, 0.542, 20.788], [9.384, 0.54, 22.179], [0.353, 0.542, 20.784], [1.467, 5.793, 21.074], [3.244, 7.517, 18.469], [5.278, 2.29, 22.605], [6.72, 9.291, 21.078], [8.384, 0.477, 18.426], [5.606, 7.54, 20.787], [9.382, 4.041, 22.182], [8.087, 9.294, 22.553], [8.274, 7.725, 18.434], [2.879, 4.042, 20.594], [0.029, 5.792, 22.603], [7.358, 7.744, 14.591], [4.712, 3.067, 14.026], [4.83, 9.096, 13.0], [6.348, 4.318, 13.243], [6.148, 9.519, 14.742], [6.956, 2.14, 12.158], [6.959, 0.536, 17.029], [9.862, 7.372, 17.236], [4.608, 4.002, 16.867], [7.699, 0.67, 15.024]]}, "structure_after_r2SCAN": {"cell_angstrom": [10.5, 10.5, 28.0], "elements": "O O O O O O O O O Si O O Si Si O Si Si Si O O O O O O O Si O O O O O Si O O O O O O O O O O Si Si Si O Si O O O Si O O O Si Si O O Si Si Si O Si O Si Si O O Si O Si Si O Hf O O O O O O O Hf Hf O O O Hf Hf O Hf O O O Hf Hf O Hf O O O Hf O O O O O O Hf O O O O Hf O O Hf O Hf Hf O O O O Hf O Hf O O O O O Hf O Hf Hf O Hf Hf O Hf O Hf O O Tm Tm Tm O O O O O O Tm", "tags": "1001000100101011101011011101100011011110001100100000001011101111101100002221211212211121211222111111121212112122211111221221121112222212212221221111111111", "positions_angstrom": [[2.468, 2.05, 10.556], [7.977, 2.748, 7.022], [0.426, 9.484, 7.605], [0.462, 9.591, 12.142], [2.584, 2.646, 5.895], [4.185, 0.449, 6.356], [9.515, 9.741, 5.418], [1.519, 5.709, 9.962], [2.039, 4.202, 7.921], [7.746, 1.691, 8.218], [9.183, 0.914, 11.24], [6.371, 1.012, 7.761], [2.574, 0.767, 9.56], [0.568, 9.525, 5.978], [8.71, 4.269, 11.83], [5.26, 4.906, 9.83], [2.215, 4.731, 13.949], [9.56, 9.828, 8.392], [6.742, 0.101, 10.41], [1.297, 8.131, 5.481], [8.582, 6.297, 10.145], [4.309, 0.798, 9.763], [8.597, 4.931, 5.781], [8.495, 9.426, 12.698], [7.6, 2.358, 9.67], [4.06, 2.142, 10.924], [0.085, 3.268, 6.393], [7.773, 6.559, 12.515], [5.569, 5.736, 11.184], [8.351, 9.051, 7.637], [9.152, 0.88, 8.222], [5.559, 10.349, 7.014], [4.513, 1.657, 12.35], [10.348, 6.473, 11.979], [2.138, 6.81, 7.656], [2.105, 9.886, 10.191], [9.559, 9.295, 9.936], [6.679, 2.38, 14.887], [3.83, 4.736, 13.906], [9.245, 4.48, 8.365], [2.243, 1.184, 8.047], [7.773, 6.522, 7.732], [8.928, 5.849, 11.638], [1.381, 6.166, 11.504], [9.147, 3.828, 6.856], [1.614, 5.299, 5.598], [7.902, 3.436, 13.001], [8.038, 7.598, 5.395], [1.598, 0.23, 5.645], [6.657, 4.666, 8.992], [1.607, 3.85, 6.403], [4.051, 5.562, 8.915], [10.165, 6.702, 6.761], [6.602, 9.758, 5.874], [7.668, 1.364, 10.93], [1.216, 6.734, 6.321], [2.932, 9.738, 12.852], [5.565, 7.377, 13.248], [5.373, 9.912, 9.796], [2.69, 1.112, 6.478], [6.196, 5.988, 12.693], [1.85, 4.893, 12.347], [9.514, 9.83, 11.507], [2.145, 7.584, 11.607], [1.965, 9.189, 11.728], [8.066, 5.465, 8.912], [4.762, 3.417, 10.299], [4.873, 8.944, 10.91], [8.619, 6.443, 6.359], [5.19, 9.317, 8.246], [2.451, 5.576, 8.669], [8.099, 9.102, 6.025], [6.342, 4.489, 20.396], [4.872, 7.989, 21.784], [3.576, 2.742, 22.158], [5.037, 6.162, 18.336], [6.019, 9.739, 22.209], [8.031, 6.29, 18.334], [9.01, 2.848, 13.982], [8.872, 4.49, 20.206], [1.622, 3.347, 14.63], [7.458, 6.239, 20.687], [2.208, 2.742, 20.684], [5.022, 1.027, 16.469], [2.657, 4.552, 16.626], [4.902, 9.773, 18.284], [2.209, 9.741, 20.681], [1.506, 6.363, 16.598], [0.77, 2.739, 22.21], [3.714, 1.013, 18.055], [10.65, 4.908, 17.08], [3.577, 9.744, 22.156], [3.576, 6.245, 22.157], [4.872, 0.989, 21.786], [9.08, 4.288, 18.106], [10.06, 10.834, 16.094], [3.936, 4.457, 18.135], [4.98, 2.688, 18.404], [2.431, 2.8, 18.498], [5.443, 7.903, 16.615], [6.264, 9.775, 16.748], [3.622, 7.991, 20.199], [10.262, 9.778, 18.453], [6.017, 6.238, 22.209], [7.992, 8.512, 16.324], [8.826, 6.242, 22.163], [7.774, 2.619, 18.593], [6.421, 2.652, 16.917], [1.092, 4.492, 20.397], [7.637, 9.716, 18.53], [1.093, 7.991, 20.396], [0.77, 9.741, 22.209], [10.123, 7.99, 21.789], [1.574, 6.049, 14.659], [2.179, 1.044, 16.624], [6.484, 5.982, 16.735], [2.593, 8.19, 16.529], [1.134, 9.71, 16.939], [4.871, 4.488, 21.787], [8.872, 0.991, 20.204], [10.2, 2.55, 17.779], [8.828, 2.742, 22.164], [8.874, 7.99, 20.205], [1.36, 2.987, 16.621], [2.463, 6.327, 18.507], [7.459, 2.741, 20.689], [2.409, 9.784, 18.556], [7.761, 4.274, 16.709], [7.052, 6.207, 14.946], [3.622, 0.991, 20.2], [6.344, 0.991, 20.397], [10.125, 0.989, 21.788], [1.093, 0.991, 20.393], [2.207, 6.242, 20.683], [3.939, 7.957, 18.075], [6.019, 2.74, 22.214], [7.46, 9.74, 20.686], [9.095, 0.885, 18.03], [6.346, 7.99, 20.396], [10.122, 4.49, 21.79], [8.828, 9.743, 22.162], [8.962, 8.159, 18.038], [3.619, 4.491, 20.202], [0.769, 6.241, 22.211], [7.638, 8.066, 14.244], [4.895, 2.962, 14.039], [4.936, 9.387, 12.969], [6.483, 4.38, 13.177], [6.442, 9.866, 14.586], [7.165, 2.113, 12.267], [7.634, 0.924, 16.652], [10.566, 7.794, 16.883], [5.264, 4.336, 16.455], [8.354, 0.942, 14.614]]}, "notes_on_the_results": {"known_limit": "Where our DFT code holds a lanthanide's 4f shell in the core, it uses pslibrary's PAW files with an added f projector. That projector was set by agreement with VASP, so a repeat in VASP isn't wholly independent. "}, "run_times": ["melt and quench of 2 cells with the learned potential PET-MAD, 64 runs (154 atoms): 1,906 to 5,126 s each on 4 vCPUs (AMD EPYC, Intel Xeon).", "r²SCAN relaxation in our DFT code, 128 runs (154 atoms): 114 to 823 s each on 16 vCPUs (AMD EPYC, Intel Xeon).", "HSE06 single point in our DFT code, 4 runs (154 atoms): 477 to 564 s each on 16 vCPUs (AMD EPYC)."]}